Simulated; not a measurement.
{"material": "amorphous SiO₂/largely crystalline HfO₂ with an oxide layer of Lu", "family": "dipole layers between amorphous silica and largely crystalline hafnia", "design": {"dopant": "Lu", "codopant": null, "share": 50}, "added_cations_1e14_per_cm2": {"Lu": 7.26}, "method": "Learned potentials made this structure. NEP89 quenched the two films, and PET-MAD relaxed them, and then, with every mass set to 25 u, melted the middle of the stack at 5000 K, held it at 3200 K for 4.5 ps, cooled it to 1400 K in 9 ps and then to 100 K, and relaxed it. r²SCAN at 500 eV (PAW, Γ point, dipole correction) then relaxed it for up to 12 steps, towards 0.12 eV/Å. Atoms tagged 0 stayed where the potentials put them, and those tagged 2 moved as one body. The undoped stacks' and crystalline oxides' values were calculated beforehand in the DFT code, with the same PAW files. A threshold shift is the vacuum step of a blank, which is the same stack with a layer of HfO₂, less this stack's.", "check_against_measurements": "This method missed its check: for six elements, differences between mean shifts were 0.32 V off, where 0.25 was allowed and predicting no change gives 0.44. That supports a large change's direction, and not its size. The other quantities are unchecked. No measured shift was compared for Lu.", "limits": "There is no silicon channel, gate metal or fixed charge, and the layer was put at the interface by hand. The potentials have no explicit long-range electrostatics. PET-MAD's energies favour large dipoles more than r²SCAN's do, so it probably exaggerates differences between layers. The slab's free faces can set its gap. The melt's height is fixed by an assumed volume for each oxide, which the added thickness mostly repeats.", "note": "This is one small glass. Its step scatters from glass to glass by 0.6 to 1.2 V, depending on the layer, so only the mean of many is a prediction. A state's shares are as the DFT code divides it among the atoms, and another division would give other shares.", "zero_of_the_shifts": "The blank only adds HfO₂ to HfO₂, which should shift nothing, yet its vacuum step lies 0.26 ± 0.05 V from that of the stack with no layer, for an unknown cause. So the zero of these shifts is unsure by about that much, and those from the blank were mostly more negative than the measured ones. This layer's mean shift is negative from the blank and positive from the stack with no layer, so the calculation doesn't show which way it moves a threshold.", "threshold_shift_of_all_cells_V": {"mean": -0.252, "standard_error": 0.076, "cells": 128, "mean_from_the_stack_with_no_layer": 0.013}, "r2SCAN": {"vacuum_step_hafnia_less_silica_eV": 0.198, "slab_gap_eV": 3.657, "highest_filled_state_shares": {"O": 0.96, "Si": 0.0, "Hf": 0.04, "Lu": 0.0}, "lowest_empty_state_shares": {"O": 0.67, "Si": 0.18, "Hf": 0.03, "Lu": 0.12}, "threshold_shift_V": -1.474, "largest_force_left_eV_per_angstrom": 0.585, "dopants": {"Lu": {"effective_coordination_number": 5.01, "oxygen_bond_angstrom": 2.205, "share_of_its_oxygens_on_Si": 0.44, "share_of_its_oxygens_on_Hf": 0.64}}, "Si_O_Si_bridges": 40, "oxygens_on_one_Si": 16, "O_O_bonds": 0}, "structure_from_the_learned_potentials": {"cell_angstrom": [10.5, 10.5, 29.0], "elements": "O O O O O O Si O Si Si Si O O O O O Si Si Si O O O O O O Si Si Si O O O Si O O O O Si O O O O Si O O O O Si Si O O Si Si O O Si O O O O O Si Si Si Si O O O Si O O O Si O O Hf O O Hf Hf Hf O O O Hf O O O O Hf O O O Hf O O Hf O O O O Hf O Hf O O Hf O O O O O O Hf Hf Hf O Hf Hf O O O Hf Hf O Hf O O O Hf O Hf O O O O O O O O Hf Hf O O Hf Lu O O O Lu O O O O O Lu O O Lu Lu Lu O Lu Lu O", "tags": "01000110010010111010110110011101111010000110111101110000110000011010101022221112112112212212212122211122122221112211111112221112121121212122221111111111111111111111", "positions_angstrom": [[2.609, 7.785, 8.263], [5.296, 5.499, 12.116], [5.663, 5.964, 8.48], [4.306, 8.141, 6.314], [8.296, 1.01, 6.151], [7.521, 10.342, 12.652], [7.559, 3.432, 10.307], [8.242, 5.737, 7.474], [5.286, 4.387, 8.413], [1.127, 5.759, 11.174], [10.488, 8.053, 6.428], [6.395, 3.799, 7.404], [3.203, 2.118, 12.206], [2.153, 3.563, 5.694], [6.026, 3.718, 9.767], [1.163, 9.754, 9.562], [3.873, 5.986, 12.816], [8.825, 5.439, 5.988], [1.277, 8.191, 9.075], [3.838, 4.085, 7.751], [4.797, 1.075, 10.322], [3.914, 7.616, 12.723], [0.274, 1.742, 5.984], [7.761, 4.471, 11.56], [7.76, 1.892, 10.801], [6.728, 1.001, 6.481], [0.624, 3.317, 6.228], [2.145, 1.956, 13.47], [7.941, 6.972, 9.65], [9.402, 10.271, 10.704], [6.477, 1.127, 8.109], [5.704, 0.255, 9.26], [7.386, 7.071, 12.3], [6.844, 10.0, 10.187], [7.294, 5.049, 13.98], [6.797, 8.0, 7.498], [0.058, 3.442, 9.3], [1.538, 8.068, 5.91], [9.853, 0.628, 8.179], [2.889, 5.972, 6.239], [6.051, 10.086, 6.057], [9.578, 8.554, 15.86], [0.44, 1.961, 9.958], [4.785, 4.361, 5.334], [5.753, 2.086, 12.706], [0.883, 4.543, 10.15], [4.559, 1.285, 11.963], [0.01, 0.424, 9.627], [9.567, 6.902, 5.69], [8.926, 3.651, 9.402], [7.887, 0.327, 11.162], [0.51, 6.853, 15.068], [9.976, 4.324, 5.659], [4.895, 9.647, 8.379], [7.15, 6.618, 8.292], [6.222, 2.207, 5.497], [1.044, 3.118, 13.373], [0.99, 7.27, 10.409], [7.487, 4.775, 5.225], [0.604, 3.731, 7.783], [3.409, 4.463, 6.217], [5.507, 8.925, 7.06], [6.265, 3.812, 5.783], [6.869, 5.508, 12.509], [4.476, 10.282, 12.629], [0.049, 7.833, 8.08], [3.867, 5.241, 14.254], [2.859, 7.511, 6.679], [10.263, 5.885, 12.061], [9.984, 9.557, 6.079], [8.755, 2.338, 13.784], [9.77, 0.587, 6.572], [8.713, 3.594, 21.761], [1.72, 8.845, 21.768], [6.963, 10.259, 22.246], [3.463, 1.199, 23.775], [0.216, 9.532, 16.4], [7.024, 1.668, 14.177], [1.726, 0.692, 19.749], [5.215, 2.346, 23.349], [3.22, 2.294, 19.835], [8.786, 4.999, 18.254], [3.469, 8.89, 23.726], [6.044, 8.902, 16.462], [1.748, 7.595, 18.414], [1.716, 6.123, 21.958], [6.966, 6.45, 23.77], [0.187, 4.926, 20.069], [6.965, 5.009, 22.245], [1.716, 3.596, 21.764], [2.21, 0.197, 17.88], [5.218, 3.592, 21.762], [3.464, 10.258, 22.249], [6.671, 2.905, 15.778], [8.715, 8.843, 21.764], [6.648, 1.531, 17.406], [10.467, 6.45, 23.772], [5.214, 0.872, 21.96], [6.966, 1.2, 23.771], [10.171, 7.053, 16.511], [1.795, 3.722, 19.288], [2.992, 2.289, 14.92], [8.714, 2.347, 23.346], [3.466, 3.641, 23.72], [3.529, 4.9, 19.857], [1.717, 7.594, 23.35], [1.716, 0.873, 21.96], [10.465, 1.201, 23.773], [3.467, 6.448, 23.771], [1.65, 0.427, 13.397], [0.066, 10.192, 20.119], [3.46, 10.084, 20.148], [10.465, 10.26, 22.249], [3.466, 5.009, 22.244], [7.198, 6.462, 18.75], [6.672, 4.922, 20.018], [5.045, 3.344, 19.666], [3.443, 1.396, 16.782], [5.099, 7.125, 19.454], [6.826, 8.542, 18.358], [6.822, 10.188, 20.213], [5.216, 7.595, 23.346], [1.715, 2.346, 23.348], [10.464, 8.891, 23.724], [3.519, 6.456, 18.357], [4.023, 5.232, 16.896], [5.236, 0.041, 17.784], [8.715, 0.87, 21.958], [10.401, 6.222, 18.526], [5.214, 8.844, 21.761], [2.138, 8.932, 16.922], [0.41, 2.292, 19.503], [5.216, 6.121, 21.956], [9.973, 7.915, 14.32], [6.963, 8.892, 23.721], [4.087, 8.19, 17.339], [6.965, 3.643, 23.722], [6.772, 2.46, 19.304], [10.462, 3.642, 23.719], [10.465, 5.01, 22.246], [8.716, 7.595, 23.349], [8.716, 6.122, 21.958], [9.014, 7.509, 19.114], [5.211, 9.181, 19.566], [2.853, 9.3, 13.77], [2.534, 5.599, 11.915], [0.561, 5.287, 14.813], [5.65, 8.07, 14.737], [5.797, 4.97, 15.602], [8.084, 8.851, 16.126], [8.435, 1.032, 18.09], [6.489, 0.3, 15.589], [4.831, 2.634, 17.664], [1.563, 5.172, 17.797], [8.646, 9.686, 19.267], [3.308, 10.1, 15.639], [2.161, 2.812, 17.355], [2.382, 4.332, 15.791], [8.815, 3.196, 19.52], [9.723, 4.104, 13.473], [6.572, 6.342, 16.926], [9.101, 7.526, 11.186], [5.932, 8.661, 12.858], [1.942, 7.629, 15.159]]}, "structure_after_r2SCAN": {"cell_angstrom": [10.5, 10.5, 29.0], "elements": "O O O O O O Si O Si Si Si O O O O O Si Si Si O O O O O O Si Si Si O O O Si O O O O Si O O O O Si O O O O Si Si O O Si Si O O Si O O O O O Si Si Si Si O O O Si O O O Si O O Hf O O Hf Hf Hf O O O Hf O O O O Hf O O O Hf O O Hf O O O O Hf O Hf O O Hf O O O O O O Hf Hf Hf O Hf Hf O O O Hf Hf O Hf O O O Hf O Hf O O O O O O O O Hf Hf O O Hf Lu O O O Lu O O O O O Lu O O Lu Lu Lu O Lu Lu O", "tags": "01000110010010111010110110011101111010000110111101110000110000011010101022221112112112212212212122211122122221112211111112221112121121212122221111111111111111111111", "positions_angstrom": [[2.609, 7.785, 8.263], [5.037, 5.392, 11.872], [5.663, 5.964, 8.48], [4.306, 8.141, 6.314], [8.296, 1.01, 6.151], [7.441, 10.406, 12.648], [7.504, 3.458, 10.302], [8.242, 5.737, 7.474], [5.286, 4.387, 8.413], [0.944, 5.828, 11.093], [10.488, 8.053, 6.428], [6.395, 3.799, 7.404], [3.102, 2.349, 11.987], [2.153, 3.563, 5.694], [5.985, 3.701, 9.75], [1.154, 9.8, 9.539], [3.701, 6.051, 12.582], [8.825, 5.439, 5.988], [1.266, 8.225, 9.074], [3.838, 4.085, 7.751], [4.711, 1.204, 10.163], [3.817, 7.645, 12.33], [0.274, 1.742, 5.984], [7.614, 4.507, 11.574], [7.744, 1.943, 10.823], [6.728, 1.001, 6.481], [0.624, 3.317, 6.228], [1.891, 2.12, 13.107], [7.899, 6.986, 9.653], [9.342, 10.311, 10.69], [6.477, 1.127, 8.109], [5.656, 0.292, 9.238], [7.022, 7.099, 12.216], [6.768, 10.067, 10.209], [6.816, 5.112, 13.922], [6.797, 8.0, 7.498], [-0.001, 3.465, 9.281], [1.538, 8.068, 5.91], [9.853, 0.628, 8.179], [2.889, 5.972, 6.239], [6.051, 10.086, 6.057], [8.701, 8.632, 15.171], [0.388, 1.999, 9.952], [4.785, 4.361, 5.334], [5.63, 2.177, 12.562], [0.775, 4.642, 10.043], [4.414, 1.434, 11.786], [-0.016, 0.451, 9.642], [9.567, 6.902, 5.69], [8.867, 3.678, 9.399], [7.836, 0.379, 11.168], [-0.07, 7.056, 14.637], [9.976, 4.324, 5.659], [4.895, 9.647, 8.379], [7.15, 6.618, 8.292], [6.222, 2.207, 5.497], [0.723, 3.214, 12.903], [0.976, 7.357, 10.418], [7.487, 4.775, 5.225], [0.604, 3.731, 7.783], [3.409, 4.463, 6.217], [5.507, 8.925, 7.06], [6.265, 3.812, 5.783], [6.556, 5.527, 12.413], [4.307, 10.416, 12.393], [0.049, 7.833, 8.08], [3.652, 5.426, 14.085], [2.859, 7.511, 6.679], [10.045, 5.96, 11.902], [9.984, 9.557, 6.079], [8.572, 2.384, 13.81], [9.77, 0.587, 6.572], [7.901, 4.008, 21.337], [0.908, 9.259, 21.344], [6.151, 10.672, 21.823], [2.651, 1.613, 23.352], [-0.801, 9.676, 15.885], [6.812, 1.773, 14.096], [0.929, 1.096, 19.335], [4.403, 2.76, 22.925], [2.51, 2.701, 19.338], [7.952, 5.333, 17.831], [2.656, 9.304, 23.303], [5.153, 9.25, 16.149], [0.855, 7.994, 17.927], [0.904, 6.537, 21.535], [6.154, 6.863, 23.347], [-0.61, 5.327, 19.621], [6.152, 5.422, 21.821], [0.903, 4.009, 21.34], [1.267, 0.606, 17.437], [4.406, 4.006, 21.338], [2.652, 10.672, 21.826], [6.392, 3.038, 15.63], [7.902, 9.257, 21.341], [5.982, 1.819, 17.213], [9.654, 6.863, 23.349], [4.401, 1.285, 21.537], [6.153, 1.614, 23.347], [9.33, 7.189, 15.898], [1.055, 4.134, 18.894], [2.545, 2.561, 14.621], [7.902, 2.76, 22.922], [2.654, 4.054, 23.297], [2.71, 5.355, 19.522], [0.905, 8.008, 22.927], [0.903, 1.286, 21.536], [9.652, 1.614, 23.35], [2.655, 6.861, 23.348], [1.49, 0.572, 12.938], [-0.706, 10.598, 19.722], [2.648, 10.487, 19.721], [9.653, 10.674, 21.825], [2.653, 5.422, 21.821], [6.421, 6.883, 18.345], [5.831, 5.334, 19.569], [4.316, 3.824, 19.243], [2.773, 1.696, 16.505], [4.378, 7.543, 19.046], [6.133, 8.991, 17.903], [5.997, 10.593, 19.782], [4.404, 8.009, 22.923], [0.903, 2.76, 22.925], [9.652, 9.305, 23.3], [2.711, 6.892, 18.01], [3.389, 5.644, 16.692], [4.364, 0.488, 17.433], [7.903, 1.284, 21.535], [9.59, 6.533, 18.026], [4.401, 9.257, 21.338], [1.213, 9.357, 16.487], [-0.329, 2.709, 19.098], [4.404, 6.534, 21.532], [9.457, 8.04, 13.684], [6.15, 9.305, 23.297], [3.241, 8.668, 17.105], [6.153, 4.056, 23.299], [5.984, 2.813, 19.045], [9.65, 4.056, 23.296], [9.653, 5.424, 21.822], [7.904, 8.009, 22.926], [7.904, 6.536, 21.535], [8.272, 7.871, 18.64], [4.38, 9.583, 19.178], [2.659, 9.38, 13.49], [2.299, 5.594, 11.884], [0.138, 5.486, 14.485], [4.45, 8.597, 14.467], [5.283, 4.98, 15.532], [7.122, 8.689, 14.998], [7.788, 1.442, 17.915], [6.033, 0.494, 15.478], [4.26, 3.155, 17.128], [0.854, 5.568, 17.397], [7.885, 10.009, 19.016], [2.559, 10.445, 15.364], [1.512, 3.197, 16.983], [1.923, 4.653, 15.493], [8.083, 3.512, 19.134], [9.421, 4.129, 13.232], [5.799, 6.734, 16.54], [8.866, 7.644, 11.318], [5.761, 8.816, 12.882], [1.304, 7.896, 14.82]]}, "run_times": ["melt and quench of 2 cells with the learned potential PET-MAD, 64 runs (164 atoms): 2,737 to 4,659 s each on 4 vCPUs (AMD EPYC, Intel Xeon).", "r²SCAN relaxation, 128 runs (164 atoms): 130 to 1,307 s each on 16 vCPUs (AMD EPYC, Intel Xeon).", "HSE06 single point, 4 runs (164 atoms): 473 to 563 s each on 16 vCPUs (AMD EPYC)."]}